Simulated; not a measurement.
{"title": "HF breaking the last Ti–O back bond of (*O)TiF₃, on α-cristobalite SiO₂(101) with 4.9 single silanols per nm² (after 2 HF)", "sort": "cleavage of the last back bond", "process": "chemical etching, by neutral molecules or atoms in a vacuum, with no ions, light or solvent", "equation": "(*O)TiF₃ + HF(g) → *OH + TiF₄(g)", "notation": "A star marks an atom that is bound to the rest of the solid, a dot a dangling bond, and (g) one molecule or atom in the gas.", "surface": "α-cristobalite SiO₂(101) with 4.9 single silanols per nm². Ti took the place of the reacting Si atom. On the reacting Ti atom, F took the place of OH. The surface had already been through (*O)₃TiF + HF(g) → (*O)₂TiF₂···*OH. Then came (*O)₂TiF₂ + HF(g) → (*O)TiF₃ + *OH. Each earlier step gave the lowest such product that a search found, whatever its barrier. The reacting atom also has a dative bond to *OH, which the step's equation leaves out. The reacting atom also has a dative bond to *OH, which the step's equation leaves out.", "molecules": ["HF, hydrogen fluoride"], "series": [{"series": "A molecule breaks one of a surface atom's bonds (the proton's relay: none; the surface: α-cristobalite SiO₂(101) with 4.9 single silanols per nm²; the site: 1; the bond: to *O (a back bond); the atom's end groups: F₃; the atom's bonds to the solid: 1; the earlier steps: 2 × HF; the reacting element: Ti)", "what_changes": "the etchant", "here": "HF"}, {"series": "A molecule breaks one of a surface atom's bonds (the etchant: HF; the surface: α-cristobalite SiO₂(101) with 4.9 single silanols per nm²; the site: 1; the bond: to *O (a back bond); the atom's end groups: F₃; the atom's bonds to the solid: 1; the earlier steps: 2 × HF; the reacting element: Ti)", "what_changes": "the proton's relay", "here": "none"}, {"series": "A molecule breaks one of a surface atom's bonds (the etchant: HF; the proton's relay: none; the surface: α-cristobalite SiO₂(101) with 4.9 single silanols per nm²; the site: 1; the bond: to *O (a back bond); the atom's end groups: F₃; the atom's bonds to the solid: 1; the earlier steps: 2 × HF)", "what_changes": "the reacting element", "here": "Ti"}, {"series": "A molecule breaks one of a surface atom's bonds (the etchant: HF; the proton's relay: none; the surface: α-cristobalite SiO₂(101) with 4.9 single silanols per nm²; the site: 1; the atom's end groups at first: F; the reacting element: Ti; the kind of bond: one to the solid; the earlier steps' gas: HF)", "what_changes": "the number of earlier steps on that atom", "here": "2, (*O)TiF₃, bond to *O (a back bond)"}], "method": {"slab": "The slab was cut from the bulk crystal, with two sheets of tetrahedra. Its lowest layers are held at the bulk's places, and their cut bonds are capped with H. Its top was annealed with the learned potential PET-MAD-S 1.6, and r²SCAN+rVV10 then chose among several forms. For this record DFT relaxed all but the 40 held atoms of the slab's 115 (TiSi₃₁H₁₇O₆₃F₃), in a periodic cell of 12.86 by 12.86 Å at 99° (1.63 nm²) that is 25 Å high. The cell's sides and the held atoms' places were set beforehand, with our DFT code, another plane-wave PAW code.", "dft": "Plane-wave PAW DFT in VASP 6.6.1, with a cutoff of 500 eV, the Γ point alone, Gaussian smearing of 0.01 eV and a dipole correction. Each gas is one molecule in a box, at the same cutoff. The PAW datasets are VASP's F_GW_new, H_GW, O_GW_new, Si and Ti_sv_GW, whose projectors are applied in real space on slabs. Structures were converged on r²SCAN+rVV10's own forces, to 0.03 eV/Å unless a doubt says otherwise, by our optimiser, in which a learned potential only chooses the next point. A few later relaxations took BFGS steps instead. Each energy is then a single point from a fresh start, with its total moment held at a whole number. Where a closed shell on a slab had orbitals that polarise easily, or a narrow gap, a start with opposed moments was tried too, and a triplet if that won, if the gap was narrow or, in r²SCAN+rVV10, if one atom had filled and empty levels close together. A molecule with a small gap was tried at other total moments. Other methods began from r²SCAN+rVV10's moments, and on a slab kept an open shell's total. The lowest state is given, and that search can miss a lower one. The values in HSE06-D3(BJ), rev-vdW-DF2 and RPBE are such single points on r²SCAN+rVV10's structures, and not those methods' own minima or saddles. RPBE has no dispersion term, so can put a state that dispersion binds, as it does a large adsorbed molecule, far too high. Short launches in RPBE start each run, seed its spins, and print the charges of r²SCAN+rVV10's orbitals, which they then hold still. Their energies and forces, of which VASP can warn, aren't used. HSE06's exact exchange is on VASP's coarser grid (PRECFOCK = Fast), which by an estimate puts about 1% of such cases off by 0.02 to 0.05 eV, or over 10% of a small value.", "search": "Paths were searched with the potential PET-MAD (PET-MAD-S 1.6, learned from r²SCAN without spin), with D3(BJ) added. From 1 choice of reacting atoms it relaxed 151 poses with the bonds half made, tried to climb from 1 of them to saddles, and drove the bonds from 16 other starts, and found 4 paths, repeats included. 3 of the lowest paths were then tried in DFT. The record gives one that runs downhill from the gas if there is one, and otherwise the lowest, preferring those without side reactions. Each saddle has a negative curvature in DFT, and was followed down on both sides. A lower path, or another reaction altogether, may exist. Any barrier between the gas and the path's start wasn't searched for in DFT. Beside those counts, a second search from 21 new starts, with another learned potential, offered DFT one further path. The lowest product was also sought by a second search, from new starts. Adsorbed forms were then sought again, by 268 relaxations on PET-MAD, this time also keeping those in which a proton passes to a base. DFT relaxed 1 of the new forms, which gave the adsorbed complex. That further search for adsorbed forms also began on O atoms within 5.8 Å of the reacting atom, as it did in only a few like steps.", "clusters": "A value “on a cluster” is the slab's in HSE06-D3(BJ), plus the named method's less HSE06-D3(BJ)'s on H8F4O5Si3Ti, which is cut from each structure around the reacting atoms, with H on its 5 cut bonds. A gas is its own cluster. Those runs are PySCF's, all-electron and scalar-relativistic (X2C), with density fitting and no counterpoise correction. The functionals are in x2c-TZVPPall with added diffuse functions, and the VV10 and rVV10 terms are evaluated on densities that were converged without them. Whatever the cluster leaves out, such as most of a molecule's binding by dispersion, stays the hybrid's. As a test of the cut, the change from r²SCAN+rVV10 to HSE06-D3(BJ) in the reaction energy differs by 0.08 eV between cluster and slab, or 16% of that value. In six steps of deposition, ωB97M-V's values on a cluster lay a mean 0.07 eV (6%) from its values on the whole slab in our DFT code, mostly binding more, and 0.19 eV (25%) for one adsorption.", "zero_point_terms": "They are harmonic, from the vibrations of 14 atoms at and around the reacting bonds, with all the others held. DFT's are from central differences of 0.03 Å, which soften the turning of an X–H, so that a free H₂'s or HF's reads up to about 200i cm⁻¹. "}, "known_errors": ["Where 17 saddles from the same search were set against experiments, mostly for small molecules on silicon and metals, r²SCAN+rVV10's energy from the gas was off by 0.38 eV on average (70% of their mean size), and too low in 16. Against seven measured activation energies of eliminations from silanes, halodisilanes and germanes in the gas, r²SCAN+rVV10 with zero-point terms was off by 0.18 eV on average (8%), and missed our mark on the changes between like reactions (0.28 eV off, or about 100% of their mean size). On those molecules ωB97M-V (7%) and CCSD(T) (5%) met our marks. The highest step of one atom's removal didn't predict the measured activation energies of eight whole etches of Si and SiO₂, and missed our mark. Three of those, all by halogens or their atoms, had a stage for which no path to a stable product was found, and the other five were off by 0.8 eV on average (about 80%). These checks, and any counts of repeated searches, are from calculations in our DFT code, another code. The quickest 26 of 28 steps that were searched afresh in both codes had the same sort of outcome, though in one a search found only a part of the path. Their r²SCAN+rVV10 barriers and other energies differed by a mean 0.018 eV (under 2%), and by at most 0.05 eV but for two reaction energies (0.13 and 0.28 eV), whose searches probably found different products. The other 2 weren't compared.", "In a random 44 steps with a whole barrier, a harder search from another seed moved that by a mean 0.04 eV (3%), and lowered no highest saddle by over 0.05 eV, but in two it found only a barrier 0.3 or 0.5 eV (5 or 48%) higher. Of eight with a partial or stray path, it lowered one by 1.05 eV (75% of those barriers' mean). Of 11 with no barrier, it gave a saddle in one. ", "Energies are electronic ones, extrapolated to no smearing, with no zero-point, thermal or entropy terms and no spin–orbit coupling. They hold for this slab and coverage, and the slab's size wasn't varied for this case.", "A lower adsorbed form may still lie nearby. ", "A surface that earlier steps prepared may not be in its lowest form. "], "doubts": ["Some of these results are doubtful; see the notes after them."], "reacting_bonds": {"mechanism_searched": "The reacting Ti atom gains F, and the O atom from which it parts gains H.", "site_and_mechanism": "directly", "bonds_to_form": ["Ti81–F116", "O78–H117"], "bonds_to_break": ["F116–H117", "Ti81–O78"], "bonds_free_to_break_or_stay": ["Ti81–O105", "Ti81–O98"]}, "outcome": "One saddle was found on the path. The step's largest rise is from the adsorbed complex to the products apart.", "values": [{"quantity": "barrier", "definition": "The energy of the saddle less that of the adsorbed complex. The path itself starts 0.81 eV above the latter, and no barrier between those two was calculated.", "eV": {"r²SCAN+rVV10": 1.04, "HSE06-D3(BJ)": 1.16, "rev-vdW-DF2": 1.05, "RPBE": 1.13, "ωB97M-V on a cluster": null}, "agreement": "The slab's 3 methods with dispersion span 0.12 eV, or 12% of r²SCAN+rVV10's value.", "zero_point_term_to_add_eV": {"r²SCAN+rVV10": -0.06}}, {"quantity": "saddle's energy from the gas", "definition": "The energy of the saddle less that of the reactants apart. It's negative where the saddle lies below the gas's level.", "eV": {"r²SCAN+rVV10": 0.3, "HSE06-D3(BJ)": 0.51, "rev-vdW-DF2": 0.38, "RPBE": 0.82, "ωB97M-V on a cluster": 0.52}, "agreement": "The slab's 3 methods with dispersion agree on the sign, and span 0.21 eV, or 70% of r²SCAN+rVV10's value. RPBE, without dispersion, has the same sign as r²SCAN+rVV10.", "zero_point_term_to_add_eV": {"r²SCAN+rVV10": 0.04}}, {"quantity": "reverse barrier", "definition": "The energy of the saddle less that of the path's end.", "eV": {"r²SCAN+rVV10": 0.51, "HSE06-D3(BJ)": 0.63, "rev-vdW-DF2": 0.54, "RPBE": 0.94, "ωB97M-V on a cluster": 0.64}, "agreement": "The slab's 3 methods with dispersion span 0.12 eV, or 24% of r²SCAN+rVV10's value.", "zero_point_term_to_add_eV": {"r²SCAN+rVV10": -0.05}}, {"quantity": "largest rise", "definition": "Each method's own largest rise from one state to a later one, between the reactants and the products, among the states that it calculated. In r²SCAN+rVV10 it's from the adsorbed complex to the products apart. In r²SCAN+rVV10 its surface after the step lies 0.24 eV above the lowest product found, so a better way to the gas may need up to that much less.", "eV": {"r²SCAN+rVV10": 1.2, "HSE06-D3(BJ)": 1.16, "rev-vdW-DF2": 1.05, "RPBE": 1.13, "ωB97M-V on a cluster": null}, "agreement": "The slab's 3 methods with dispersion span 0.15 eV, or 12% of r²SCAN+rVV10's value.", "zero_point_term_to_add_eV": {"r²SCAN+rVV10": -0.06}}, {"quantity": "adsorption energy", "definition": "The energy of the adsorbed complex less that of the reactants apart. It's negative where the gas binds, before it reacts. Only places near the reacting sites were searched.", "eV": {"r²SCAN+rVV10": -0.74, "HSE06-D3(BJ)": -0.65, "rev-vdW-DF2": -0.67, "RPBE": -0.32, "ωB97M-V on a cluster": null}, "agreement": "The slab's 3 methods with dispersion agree on the sign, and span 0.09 eV, or 12% of r²SCAN+rVV10's value. RPBE, without dispersion, has the same sign as r²SCAN+rVV10.", "zero_point_term_to_add_eV": {"r²SCAN+rVV10": 0.09}}, {"quantity": "reaction energy", "definition": "The energy of the products apart less that of the reactants apart. It's negative where the step releases energy. The surface after was relaxed from this path's end, and may not be in its lowest form.", "eV": {"r²SCAN+rVV10": 0.46, "HSE06-D3(BJ)": 0.44, "rev-vdW-DF2": 0.26, "RPBE": -0.47, "ωB97M-V on a cluster": 0.53}, "agreement": "The slab's 3 methods with dispersion agree on the sign, and span 0.20 eV, or 43% of r²SCAN+rVV10's value. RPBE, without dispersion, has the opposite sign to r²SCAN+rVV10.", "zero_point_term_to_add_eV": {"r²SCAN+rVV10": 0.03}}, {"quantity": "reaction energy to the lowest product found", "definition": "The same equation's energy, to the lowest product found, which another step's search on this surface had reached, and DFT relaxed again here. No path to that product was calculated. This case's series take this value. Its route or site: directly. In it O78 is bonded to H117 and Si54; O98 is bonded to H102 and Si74; O105 is bonded to H108 and Si82; H117 is bonded to O78.", "eV": {"r²SCAN+rVV10": 0.22, "HSE06-D3(BJ)": 0.22, "rev-vdW-DF2": 0.04, "RPBE": -0.6}, "agreement": "The slab's 3 methods with dispersion agree on the sign, and span 0.18 eV, or 82% of r²SCAN+rVV10's value. RPBE, without dispersion, has the opposite sign to r²SCAN+rVV10."}, {"quantity": "reaction energy before anything leaves", "definition": "The energy of the path's end less that of the reactants apart.", "eV": {"r²SCAN+rVV10": -0.21, "HSE06-D3(BJ)": -0.12, "rev-vdW-DF2": -0.16, "RPBE": -0.12, "ωB97M-V on a cluster": -0.12}, "agreement": "The slab's 3 methods with dispersion agree on the sign, and span 0.09 eV, or 43% of r²SCAN+rVV10's value. RPBE, without dispersion, has the same sign as r²SCAN+rVV10.", "zero_point_term_to_add_eV": {"r²SCAN+rVV10": 0.09}}, {"quantity": "desorption energy of what leaves", "definition": "The energy of the products apart less that of the path's end. It includes the surface's relaxation afterwards, and no barrier to it was searched for. In r²SCAN+rVV10 its surface after the step lies 0.24 eV above the lowest product found, so a better way to the gas may need up to that much less.", "eV": {"r²SCAN+rVV10": 0.68, "HSE06-D3(BJ)": 0.56, "rev-vdW-DF2": 0.42, "RPBE": -0.35, "ωB97M-V on a cluster": 0.66}, "agreement": "The slab's 3 methods with dispersion agree on the sign, and span 0.26 eV, or 38% of r²SCAN+rVV10's value. RPBE, without dispersion, has the opposite sign to r²SCAN+rVV10.", "zero_point_term_to_add_eV": {"r²SCAN+rVV10": -0.05}}], "rate_constants": {"about": "log₁₀ of rates in s⁻¹ over one saddle at one site, by harmonic transition-state theory. Each takes its method's energies, and r²SCAN+rVV10's quantum vibrations of the atoms that the zero-point terms cover, with those under 50 cm⁻¹ raised to that. The spread is that of the methods with dispersion. It isn't the whole error, since tunnelling, other paths, anharmonic motion and the other atoms' entropy are left out. None is given where a barrier is too low for the theory, or from a molecule that the method binds by under 3kT. They haven't been checked against measurements, and aren't rates of growth or etching.", "tables": [{"of": "From the gas over the saddle. It's for a free site and an ideal gas at 1 Torr, and holds while adsorbed molecules mostly desorb again. None is given where they would mostly fill the site. The products lie above this saddle, so the whole step can be far slower.", "rates": [{"celsius": 25, "log10_per_second": {"r²SCAN+rVV10": null, "HSE06-D3(BJ)": -6.7, "rev-vdW-DF2": null, "RPBE": -11.9, "ωB97M-V on a cluster": -6.8}}, {"celsius": 250, "log10_per_second": {"r²SCAN+rVV10": -1.0, "HSE06-D3(BJ)": -3.0, "rev-vdW-DF2": -1.8, "RPBE": -6.0, "ωB97M-V on a cluster": -3.1}, "spread_in_decades": 2.1}, {"celsius": 600, "log10_per_second": {"r²SCAN+rVV10": 0.1, "HSE06-D3(BJ)": -1.1, "rev-vdW-DF2": -0.3, "RPBE": -2.8, "ωB97M-V on a cluster": -1.1}, "spread_in_decades": 1.2}]}, {"of": "From the adsorbed complex over the saddle. The molecule can desorb instead, so this doesn't rank gases by how readily they react. The products lie above this saddle, so the whole step can be far slower.", "rates": [{"celsius": 25, "log10_per_second": {"r²SCAN+rVV10": -4.4, "HSE06-D3(BJ)": -6.6, "rev-vdW-DF2": -4.6, "RPBE": -6.0}, "spread_in_decades": 2.2}, {"celsius": 250, "log10_per_second": {"r²SCAN+rVV10": 2.7, "HSE06-D3(BJ)": 1.5, "rev-vdW-DF2": 2.6, "RPBE": 1.8}, "spread_in_decades": 1.2}, {"celsius": 600, "log10_per_second": {"r²SCAN+rVV10": 6.5, "HSE06-D3(BJ)": 5.8, "rev-vdW-DF2": 6.5, "RPBE": null}, "spread_in_decades": 0.7}]}, {"of": "Backwards from the path's end over the saddle. The molecule can desorb instead, so this doesn't rank gases by how readily they react.", "rates": [{"celsius": 25, "log10_per_second": {"r²SCAN+rVV10": 3.8, "HSE06-D3(BJ)": 2.0, "rev-vdW-DF2": 3.5, "RPBE": null, "ωB97M-V on a cluster": 1.7}, "spread_in_decades": 2.1}, {"celsius": 250, "log10_per_second": {"r²SCAN+rVV10": 7.0, "HSE06-D3(BJ)": 6.0, "rev-vdW-DF2": 6.8, "RPBE": null, "ωB97M-V on a cluster": 5.8}, "spread_in_decades": 1.2}, {"celsius": 600, "log10_per_second": {"r²SCAN+rVV10": 8.7, "HSE06-D3(BJ)": 8.0, "rev-vdW-DF2": 8.6, "RPBE": null, "ωB97M-V on a cluster": 7.9}, "spread_in_decades": 0.8}]}]}, "notes": ["ωB97M-V on a cluster gave no energy for the adsorbed complex. That calculation wasn't run."], "states": {"about": "All of these are r²SCAN+rVV10's, unless a key names another method. An atom's number is its place in the cell, and a bonded neighbour is any atom within about 1.3 times the sum of the covalent radii, which at a saddle can be a mere contact. Energies count from the surface before the step, with any arriving gas far away. An imaginary wavenumber is from DFT's curvature along a direction that the optimiser's model gave, so its size is roughly a lower limit. Stiff vibrations are the harmonic ones above 1300 cm⁻¹, of the atoms around the reacting bonds alone. A slab's gap and edges are those of the whole thin slab at its k-points, surface states and underside included, so they aren't the material's own. Where a molecule has no bound empty level, its LUMO is a state of its box. The dipole is the whole cell's, and is positive where its positive end is on top. Bader's charges are from VASP's smooth valence density, in basins that critic2 found, and in tests lay up to 0.23 e from those of our DFT code (about 6% of Si's, and 10% of H's). ", "in_order": [{"state": "the surface before the step", "is": "a minimum", "lengths_Å": {"Ti81–O78": 1.86, "Ti81–O105": 2.34, "Ti81–O98": 2.27}, "stiff_vibrations_per_cm": [3776, 3779], "bonded_neighbours_Å": {"O78": "Si54 1.61, Ti81 1.86", "Ti81": "F112 1.77, F114 1.78, F111 1.80, O78 1.86, O98 2.27, O105 2.34", "O98": "H102 0.96, Si74 1.66, Ti81 2.27", "O105": "H108 0.96, Si82 1.66, Ti81 2.34"}, "bader_charges_e": {"O78": -1.4, "Ti81": 2.42, "O98": -1.47, "O105": -1.52}, "gap_eV": {"r²SCAN+rVV10": 4.39, "HSE06-D3(BJ)": 5.86}, "band_edges_from_the_vacuum_eV": {"r²SCAN+rVV10": {"highest_filled": -8.22, "lowest_empty": -3.83}, "HSE06-D3(BJ)": {"highest_filled": -9.14, "lowest_empty": -3.28}}, "dipole_e_Å": -0.21, "angles_deg": {"Ti81–O78–Si54": 138}}, {"state": "the arriving gas", "is": "a molecule of HF", "lengths_Å": {"F116–H117": 0.92}, "stiff_vibrations_per_cm": [4055], "bonded_neighbours_Å": {"F116": "H117 0.92", "H117": "F116 0.92"}, "bader_charges_e": {"F116": -0.77, "H117": 0.77}, "homo_lumo_gap_eV": {"r²SCAN+rVV10": 9.72, "HSE06-D3(BJ)": 10.73}}, {"state": "the adsorbed complex", "is": "a minimum off the path, the lowest that was found with the gas whole, which may lie at another site", "energy_eV": -0.74, "lengths_Å": {"F116–H117": 0.97, "H117–O100": 1.52, "F116–H108": 1.64}, "stiff_vibrations_per_cm": [3012, 3363, 3766], "bonded_neighbours_Å": {"O100": "H104 0.97, Si76 1.65", "H108": "O105 0.99", "F116": "H117 0.97", "H117": "F116 0.97"}, "bader_charges_e": {"O100": -1.49, "H108": 0.72, "F116": -0.81, "H117": 0.77, "sum over the atoms from the gas": -0.03}, "gap_eV": {"r²SCAN+rVV10": 4.46, "HSE06-D3(BJ)": 5.93}, "dipole_e_Å": -0.34}, {"state": "the path's start", "is": "a minimum", "energy_eV": 0.07, "lengths_Å": {"Ti81–F116": 3.25, "O78–H117": 1.7, "F116–H117": 0.96, "Ti81–O78": 1.98, "Ti81–O105": 2.26, "Ti81–O98": 2.19}}, {"state": "the saddle", "is": "a saddle", "energy_eV": 0.3, "lengths_Å": {"Ti81–F116": 2.36, "O78–H117": 1.19, "F116–H117": 1.13, "Ti81–O78": 2.14, "Ti81–O105": 2.2, "Ti81–O98": 2.4}, "angles_deg": {"H117–F116–Ti81": 71, "O78–Ti81–F116": 59, "O105–Ti81–F116": 95, "O98–Ti81–F116": 131, "F116–H117–O78": 149, "Ti81–O78–H117": 80}, "stiff_vibrations_per_cm": [1614, 3671, 3759], "bonded_neighbours_Å": {"O78": "H117 1.19, Si54 1.63, Ti81 2.14", "Ti81": "F114 1.75, F112 1.76, F111 1.79, F116 2.36, O78 2.14, O105 2.20, O98 2.40", "O98": "H102 0.97, Si74 1.64, Ti81 2.40", "O105": "H108 0.97, Si82 1.67, Ti81 2.20", "F116": "H117 1.13, Ti81 2.36", "H117": "F116 1.13, O78 1.19"}, "bader_charges_e": {"O78": -1.49, "Ti81": 2.43, "O98": -1.46, "O105": -1.48, "F116": -0.77, "H117": 0.7}, "gap_eV": {"r²SCAN+rVV10": 3.95, "HSE06-D3(BJ)": 5.41}, "dipole_e_Å": -0.37}, {"state": "the path's end", "is": "a minimum", "energy_eV": -0.21, "lengths_Å": {"Ti81–F116": 1.8, "O78–H117": 0.97, "F116–H117": 2.51, "Ti81–O78": 2.97, "Ti81–O105": 2.21, "Ti81–O98": 3.29}, "stiff_vibrations_per_cm": [3602, 3684, 3852], "bonded_neighbours_Å": {"O78": "H117 0.97, Si54 1.62", "Ti81": "F114 1.74, F112 1.76, F116 1.80, F111 1.83, O105 2.21", "O98": "H102 0.96, Si74 1.61", "O105": "H108 0.97, Si82 1.67, Ti81 2.21", "F116": "Ti81 1.80", "H117": "O78 0.97"}, "bader_charges_e": {"O78": -1.52, "Ti81": 2.44, "O98": -1.49, "O105": -1.46, "F116": -0.65, "H117": 0.72}, "gap_eV": {"r²SCAN+rVV10": 4.88, "HSE06-D3(BJ)": 6.3}, "dipole_e_Å": -0.35}, {"state": "the surface after the step", "is": "a minimum", "lengths_Å": {"O78–H117": 0.97}, "stiff_vibrations_per_cm": [3690, 3804, 3854], "bonded_neighbours_Å": {"O78": "H117 0.97, Si54 1.62", "O98": "H102 0.96, Si74 1.62", "O105": "H108 0.96, Si82 1.61", "H117": "O78 0.97"}, "bader_charges_e": {"O78": -1.51, "O98": -1.46, "O105": -1.49, "H117": 0.71}, "gap_eV": {"r²SCAN+rVV10": 6.46, "HSE06-D3(BJ)": 7.47}, "band_edges_from_the_vacuum_eV": {"r²SCAN+rVV10": {"highest_filled": -7.89, "lowest_empty": -1.43}, "HSE06-D3(BJ)": {"highest_filled": -8.82, "lowest_empty": -1.36}}, "dipole_e_Å": 0.15}, {"state": "the leaving gas", "is": "a molecule of TiF₄", "lengths_Å": {"Ti81–F116": 1.75}, "bonded_neighbours_Å": {"Ti81": "F111 1.75, F112 1.75, F116 1.75, F114 1.75", "F116": "Ti81 1.75"}, "bader_charges_e": {"Ti81": 2.4, "F116": -0.6}, "homo_lumo_gap_eV": {"r²SCAN+rVV10": 6.95, "HSE06-D3(BJ)": 8.63}}]}, "structures": {"about": "Positions in Å of the reacting groups and the atoms that hold them, with the vacuum along +z. The minima and saddles are r²SCAN+rVV10's. The slab is periodic in its plane, so two bonded atoms may be printed a cell apart.", "the path's start": "Si54 4.52 0.35 11.28; Si74 3.23 -2.19 12.18; O78 5.26 0.45 12.74; Ti81 4.62 0.06 14.57; Si82 3.40 2.63 12.58; O98 3.27 -1.38 13.62; H102 2.69 -1.65 14.34; O105 3.22 1.73 13.97; H108 2.35 1.72 14.38; F111 3.31 -0.23 15.76; F112 5.71 -1.31 14.86; F114 5.46 1.25 15.53; F116 7.06 2.06 13.77; H117 6.36 1.63 13.28", "the saddle": "Si54 4.42 0.39 11.23; Si74 3.22 -2.13 12.24; O78 5.21 0.46 12.65; Ti81 4.71 0.40 14.73; Si82 3.32 2.69 12.56; O98 3.42 -1.32 13.66; H102 2.93 -1.60 14.45; O105 3.19 1.80 13.96; H108 2.30 1.67 14.31; F111 3.36 -0.16 15.77; F112 5.87 -0.89 15.01; F114 5.12 1.56 15.97; F116 6.56 1.65 13.97; H117 6.05 1.19 13.08", "the path's end": "Si54 4.54 0.36 11.27; Si74 3.25 -2.12 12.32; O78 5.54 0.45 12.54; Ti81 5.00 1.03 15.40; Si82 3.38 2.68 12.68; O98 3.42 -1.30 13.70; H102 3.11 -1.56 14.57; O105 3.40 1.97 14.19; H108 2.62 1.46 14.44; F111 3.47 0.16 15.87; F112 6.11 -0.34 15.36; F114 5.23 1.76 16.97; F116 6.05 2.20 14.52; H117 6.44 0.80 12.48"}, "notes_on_the_results": {"doubts": ["The path's start lies 0.81 eV above the adsorbed complex. No path up to it was converged, so a higher saddle may lie there."]}, "run_times": ["search for the lowest product with the learned potential PET-MAD and D3(BJ), 4 runs (113 to 117 atoms): 308 to 870 s each on 16 vCPUs (AMD EPYC).", "relaxations with the learned potential PET-MAD and D3(BJ) (115 atoms): 447 s on 8 vCPUs (AMD EPYC).", "search for the step's paths with the learned potential PET-MAD and D3(BJ) (117 atoms): 5,213 s on 16 vCPUs (AMD EPYC).", "starts for a second search with the learned potential PET-MAD and D3(BJ) (117 atoms): 361 s on 8 vCPUs (AMD EPYC).", "searches for saddles and their ends with a learned potential, and not DFT (117 atoms): 42 s on one shared H100.", "single points on a second search's paths with the learned potential PET-MAD and D3(BJ) (117 atoms): 226 s on 4 vCPUs (AMD EPYC).", "first guesses at the step's saddles with the learned potential PET-MAD and D3(BJ) (117 atoms): 299 s on 16 vCPUs (AMD EPYC).", "relaxations with a learned potential, and not DFT (112 atoms): 26 s on one shared H100.", "checks of the proposed structures with the learned potential PET-MAD and D3(BJ) (117 atoms): 47 s on 8 vCPUs (AMD EPYC).", "search for adsorbed complexes with the learned potential PET-MAD and D3(BJ), 2 runs (117 atoms): 1,212 to 1,308 s each on 16 vCPUs (AMD EPYC).", "single points of a molecule or a capped cluster in HSE06-D3(BJ), ωB97M-V, r²SCAN+rVV10, in a triple-zeta basis, in PySCF, 3 runs (19 to 21 atoms): 212 to 310 s each on 16 vCPUs (AMD EPYC).", "single points of a molecule or a capped cluster in HSE06-D3(BJ), ωB97M-V, r²SCAN+rVV10, in a triple-zeta basis, in PySCF, 3 runs (2 to 16 atoms): 10 to 96 s each on 8 vCPUs (AMD EPYC)."]}